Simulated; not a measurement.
{"formula": "Ga2Te3", "space_group": "Cc", "property": "point defect", "of": {"defect": "interstitial Ga"}, "method": {"name": "DD-RSH-CAM supercell at one k-point, with the atoms held where r²SCAN+rVV10 left them after a search in PBEsol, and corrected for its size", "program": "VASP 6.6.1, with our DFT code for the band gap and the permittivities, and pydefect 0.10.1 for the correction", "known_error": "This sort of defect wasn't checked systematically, but donors' levels deeper than 0.1 eV were 0.4 eV from measured ones on average, and anion vacancies' 0.2 eV."}, "notes": ["Charges from +3 to −1 were calculated, in a supercell of 50 atoms whose images lie 11.7 Å apart. There, at one mean-value k-point, away from Γ, VASP relaxed 15 defect structures with PBEsol, and then, with r²SCAN+rVV10, the best at each charge that the defect held. A relaxation stops, often at its first step in the second functional, once it is predicted to gain under 4 meV more in the first or 8 meV in the second, and that gain is counted. One that runs out of steps may have up to 50 meV left. The size correction (after Kumagai and Oba) uses a static permittivity of 12.0 to 15.3 by axis.", "Each charge's spin was chosen at a k-point that splits degenerate levels, and in PBEsol unless another came close there, so a higher one may be the true one. Only its likeliest places were calculated, so a lower one may have been missed. Only the nearest neighbours are listed, so longer bonds may be left out.", "The remaining notes are on the crystal's structure and ground state.", "Without spin–orbit coupling, a narrow gap in r²SCAN+rVV10 of a compound of Sb, Te, Hg or Tl can be too wide as well as too narrow.", "With spin–orbit coupling a gap in r²SCAN+rVV10 is usually too narrow, so it needn't be nearer the real one than the gap without."], "caution": "Some of these results are doubtful; see the notes after them.", "values": {"host_band_gap_eV": 1.49, "stable_charges": [3, 1, 0], "transition_levels": [{"charges": "+3/+1", "above_valence_band_eV": 0.46, "below_conduction_band_eV": 1.03}, {"charges": "+1/0", "above_valence_band_eV": null, "below_conduction_band_eV": null}]}, "structure": {"cell": {"a": 7.231, "b": 12.634, "c": 7.21, "beta": 108.83}, "sites": [["Ga", "4a", 0, 0.0866, 0], ["Ga", "4a", 0.0283, 0.2497, 0.5032], ["Te", "4a", 0.1275, 0.4176, 0.3581], ["Te", "4a", 0.1384, 0.2637, 0.8915], ["Te", "4a", 0.1697, 0.0772, 0.3873]], "relaxed_in": "r²SCAN+rVV10", "starting_structure": "a calculated one from the Materials Project"}, "ground_state": {"method": "r²SCAN+rVV10", "program": "our DFT code", "energy_above_hull_meV_per_atom": 0, "magnetic_order": "none"}, "notes_on_the_results": {"notes": ["VASP then ran DD-RSH-CAM on five of the defect's structures and on the perfect cell, with the atoms held. Those are the states that were stable in r²SCAN or might become so, and the hybrid hasn't tested any other charge. The valence-band top is the perfect cell's highest level, moved by r²SCAN's step from its k-point to the true top, and the gap of 1.5 eV is DD-RSH-CAM's by our DFT code. These values leave out spin–orbit coupling, which narrows the ground state's gap by 0.16 eV. DD-RSH-CAM's share of exact exchange falls from 100% at short range to 10% at long range, which is the inverse of the crystal's electronic permittivity, and is half way between at 0.4 Å.", "A carrier is widely spread in the hybrid. In so small a cell its exchange with itself and the size correction then make its level too deep, so that isn't settled.", "As the Fermi level rises through the gap, the defect's charge goes from +3 to +1, then 0. (+3/+1) lies 0.46 eV above the valence-band top and 1.03 eV below the conduction-band bottom. It takes more than one electron at once (negative U), and there the charge +2 lies 0.23 eV higher. (+1/0) isn't settled, and came out 1.46 eV above the valence-band top and 0.03 eV below the conduction-band bottom. No negative state was found to be stable in the gap (though the crossing (0/−1) lies only 0.09 eV inside the conduction band).", "Counting from the valence-band top, the study from r²SCAN+rVV10's energies, in HSE06's gap of 1.3 eV, has (+3/+1) at 0.31 eV; (+1/0) shallow, about 0.021 eV from the conduction-band bottom by a hydrogen-like model; (0/−1) at 1.34 eV. That puts (+3/+1) 1.04 eV and (0/−1) 0.01 eV below HSE06's conduction-band bottom.", "At a charge of +3, it has 4 Te at 2.61 to 2.67 Å. At a charge of +1, it has 4 Te at 2.81 to 3.41 Å and 3 Ga at 2.92 to 3.16 Å. At a charge of 0, with one unpaired electron and 47% of the atoms' spin on three Ga and two Te, it has 3 Te at 2.80 to 2.83 Å and 3 Ga at 2.94 to 3.14 Å.", "At a charge of 0 a carrier has a wide orbital, which in so small a cell gains up to 0.16 eV too much by exchange with itself, so it may be bound that much less."]}, "run_times": {"this_property": ["Our DFT code, r²SCAN DFPT permittivity and Born charges with their ground state (10 atoms, 80 k-points, 6×6×6 k-mesh for the density and further k-points of its own for the field's response): 3.3 min on 16 vCPUs (AMD EPYC).", "Our DFT code, RPA@r²SCAN dielectric matrix at one q-point with its ground state (10 atoms, 3 k-points, 1,300 empty bands, 150 eV screening cutoff): 48 s on 16 vCPUs (AMD EPYC).", "Our DFT code, DD-RSH-CAM single point (10 atoms, 60 k-points): 4.8 min on 16 vCPUs (AMD EPYC).", "Our DFT code, DD-RSH-CAM's screened stand-in single point with band energies (10 atoms, 60 k-points, bands at 5 k-points): 5.0 min on 16 vCPUs (AMD EPYC).", "Our DFT code, r²SCAN single point, 2 runs (10 atoms): 14 s (36 k-points) and 27 s (5×5×5 k-mesh) on 4 vCPUs (AMD EPYC).", "Our DFT code, r²SCAN single point with band energies (10 atoms, 36 k-points, bands at 79 k-points): 18 s on 16 vCPUs (AMD EPYC).", "Our DFT code, r²SCAN single point with band energies, 3 runs (10 atoms): from 18 s (4×4×4 k-mesh, bands at 4 k-points) to 26 s (36 k-points, bands at 46 k-points) on 4 vCPUs (AMD EPYC), summing to 68 s.", "Our DFT code, HSE06 single point with band energies (10 atoms, 60 k-points, bands at 5 k-points): 5.0 min on 16 vCPUs (AMD EPYC).", "Our DFT code, r²SCAN DFPT Γ-point phonons, permittivity and Born charges with their ground state (10 atoms, 80 k-points, 6×6×6 k-mesh for the density and further k-points of its own for the field's response): 3.9 min on 16 vCPUs (AMD EPYC).", "pydefect, finite-size charge corrections, 21 runs: 2 to 3 s each on 4 vCPUs, summing to 49 s.", "Its runs, timed or not, include those on the perfect crystal, and the semilocal search for the defect's structures."]}}